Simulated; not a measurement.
{"formula": "Na3Sc2RuO6", "space_group": "C2/m", "property": "relaxed structure and formation energy", "method": {"name": "r²SCAN", "program": "dft", "known_error": "On oxides and halides in our tests, it missed measured formation enthalpies by 0.07 eV per atom and volumes by 1% on average. Its competing phases and elements may have used any of our builds. Put on one zero, their energies agreed within 0.13 meV per atom in nine of ten, but about one magnetic run in fifty ended in another state."}, "notes": ["A learned potential took the relaxation's first steps, and DFT finished it. No distortion of lower symmetry was looked for, except any that an order of spins or orbitals brings, so the crystal may be unstable against one.", "The hull is built from a list of measured and predicted phases of these elements, in the same method. Most of those were relaxed by a learned potential and then loosely by DFT, which in a few left the potential's cell as it was.", "In our tests the cohesive energies of 22 transition metals missed by 0.4 eV per atom on average, and a compound carries its elements' errors in proportion.", "A label such as Na1 counts that element's sites, in the structure's order.", "The formation energy is relative to bcc Na, hcp Sc (ferromagnetic in r²SCAN, unlike the real metal; the moments lower that metal by about 40 meV per Sc atom), hcp Ru and O₂ molecules.", "Our list of phases has no other structure of this formula, so none was compared.", "The calculation leaves out spin–orbit coupling, which is strong on Ru, and can change or remove the moments, and with them the order and any gap.", "r²SCAN can choose the wrong magnetic order, or give one to a crystal that really has none."], "caution": "Some of these results are doubtful; see the notes after them.", "values": {"formation_energy_eV_per_atom": -2.501, "energy_above_hull_meV_per_atom": 33, "cohesive_energy_eV_per_atom": 5.39, "band_gap_eV": 0.55, "gap_is_direct": false, "least_direct_gap_eV": 0.6, "density_g_per_cm3": 4.36, "volume_Å3_per_atom": 11.29, "magnetic_order": "ferromagnetic", "kind_of_order_is_decided_in_this_method": false, "net_moment_μB_per_formula_unit": 1.0, "dimensions_of_bonding": 3, "is_polar": false, "nearest_neighbours_Å": {"Ru–O": 2.12, "Sc–O": 2.12, "Na–O": 2.37}, "neighbours": {"Na1": "6 O (4 at 2.38 and 2 at 2.39 Å) [NaO₆ octahedron, angles 81 to 99°]", "Na2": "6 O (2 at 2.37, 2 at 2.38 and 2 at 2.40 Å) [NaO₆ octahedron, angles 81 to 100°]", "Sc": "6 O at 2.12 Å [ScO₆ octahedron, angles 86 to 94°]", "Ru": "6 O at 2.12 Å [RuO₆ octahedron, angles 86 to 94°]", "O1": "1 Ru at 2.12 Å, 2 Sc at 2.12 Å and 3 Na (2 at 2.37 and 1 at 2.39 Å)", "O2": "1 Ru at 2.12 Å, 2 Sc at 2.12 Å and 3 Na (2 at 2.38 and 1 at 2.40 Å)"}, "shortest_distances_of_other_pairs_Å": {"Na–Na": 3.06, "Sc–Ru": 3.11, "Sc–Sc": 3.11, "Na–Ru": 3.23, "Na–Sc": 3.24}, "lowest_mixture_of_other_formulas": [{"formula": "NaScO2", "space_group": "R-3m", "share_of_atoms": 0.667, "formation_energy_eV_per_atom": -3.114, "structure_is_from": "the Materials Project"}, {"formula": "Na2RuO3", "space_group": "C2/c", "share_of_atoms": 0.25, "formation_energy_eV_per_atom": -1.533, "structure_is_from": "the Materials Project"}, {"formula": "RuO2", "space_group": "P4_2/mnm", "share_of_atoms": 0.062, "formation_energy_eV_per_atom": -1.193, "structure_is_from": "the Materials Project"}, {"formula": "Ru", "share_of_atoms": 0.021}], "energy_above_that_mixture_meV_per_atom": 33}, "structure": {"cell": {"a": 5.381, "b": 9.318, "c": 5.692, "beta": 108.34}, "sites": [["Na", "2a", 0, 0, 0], ["Na", "4g", 0, 0.3357, 0], ["Sc", "4h", 0, 0.1668, 0.5], ["Ru", "2d", 0, 0.5, 0.5], ["O", "4i", 0.2366, 0, 0.7088], ["O", "8j", 0.2361, 0.3336, 0.7093]], "relaxed_in": "r²SCAN", "before_relaxation": {"source": "a calculated one from the Alexandria database", "space_group": "C2/m", "cell": {"a": 5.424, "b": 9.387, "c": 5.782, "beta": 108.16}, "sites": [["Na", "2a", 0, 0, 0], ["Na", "4g", 0, 0.3371, 0], ["Sc", "4h", 0, 0.1669, 0.5], ["Ru", "2d", 0, 0.5, 0.5], ["O", "4i", 0.2361, 0, 0.7077], ["O", "8j", 0.2359, 0.3336, 0.7087]]}}, "notes_on_the_results": {"notes": ["The lowest orders that were compared lie within 1 meV per magnetic atom of each other, so in this method the crystal would order only below about 10 K, if at all, unless other pairs of spins couple more strongly.", "Through its 6 O, each Na shares edges with 6 Na, 4 Sc and 2 Ru, and corners with 4 Sc and 2 Ru. Through its 6 O, Sc shares edges with 6 Na, 3 Sc and 3 Ru, and corners with 6 Na. Through its 6 O, Ru shares edges with 6 Na and 6 Sc, and corners with 6 Na.", "The magnetic order is undecided, since the lowest states are too close to rank with confidence.", "The gap depends on the order: in r²SCAN and on the same k-points, another state, with opposed spins and no net moment, has a gap that is 0.10 eV wider.", "The band gap is indirect, from the zone-boundary point k = (0, 1, 0) to a point near k = (0.55, 0.01, −0.41). Both edges of the gap belong to the minority spin. The least direct gap within one spin lies at the zone-boundary point k = (0, 1, 0). Here k is in the reciprocal axes of the conventional cell.", "Without a U, the gap in r²SCAN of a compound with moments on an open d shell can be several times too narrow."]}, "run_times": {"relaxation_and_ground_state": ["The learned potential PET-MAD, first guess at the structure, which DFT may not use (12 atoms): 9 s on 4 vCPUs (Intel Xeon).", "r²SCAN single point, 7 runs (12 atoms): from 11 s (100 k-points, light settings) to 22 s (128 k-points, spin-polarised, light settings) on 4 vCPUs (Intel Xeon), summing to 2.0 min.", "r²SCAN single point, 8 runs (spin-polarised): from 8 s (24 atoms, 48 k-points, light settings) to 29 s (24 atoms, 147 k-points) on 16 vCPUs (Intel Xeon), summing to 2.2 min.", "r²SCAN relaxation (12 atoms, 160 k-points, spin-polarised, 5 steps): 20 s on 16 vCPUs (Intel Xeon).", "r²SCAN single point with band energies, 2 runs (12 atoms, 294 k-points, spin-polarised): 21 s (bands at 275 k-points) and 30 s (bands at 22 k-points) on 16 vCPUs (Intel Xeon).", "Together these used 63 vCPU-minutes."]}}